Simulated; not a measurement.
{"material": "amorphous Ta₀.₈Mg₀.₂O₁.₆N₀.₄ on GaN", "family": "amorphous insulators on GaN and silicon carbide", "design": {"channel": "GaN", "host": "Ta", "guest": "Mg", "share": 0.2, "nitrogen": 0.2}, "what": "one periodic stack of amorphous Ta₀.₈Mg₀.₂O₁.₆N₀.₄ and GaN(0001), with two interfaces", "formula": "Ga120Mg7Ta28H18N136O62", "method": "Quenched from the melt with the learned potential PET-MAD, and partly relaxed in r²SCAN with the channel's inner planes held. The barriers use this stack's line-up, HSE06 edges for the channel, and dielectric-dependent PBE0 edges for the vibrating glass. The channel is two mirrored halves, whose backs are capped with hydrogen and face each other across a gap.", "check_against_measurements": {"summary": "Barriers for holes were compared with 18 photoemission values from three groups, mostly of simple oxides on GaN. A change of insulator within one group's values was 0.63 eV off, against 1.03 eV for predicting no change, but among the metal oxides alone it was hardly better than predicting no change. Barriers for electrons failed the same check (1.6 eV off, no better than no change), and oxynitrides, the interface's own dipole and the other properties are unchecked.", "properties": {"barrier for holes": {"bar": "missed, with an error in a change of 0.63 eV, where 0.5 was allowed and predicting no change gives 1.03", "least_change_taken_as_resolved": "0.65 eV"}}, "failed": {"barrier for electrons": "an error in a change of 1.63 eV, against a bar of 0.50 and 1.60 for predicting no change"}}, "known_limit": "Against 12 measured cases on GaN and SiC, ten of this method's conduction edges were within about 0.8 eV, as often high as low. MgO's was about 3 eV too low, and that of an oxide of Al and Ti 1.5 eV too high. So a change in the barrier for electrons between insulators was no better than predicting none.", "caveats": ["By our own rule, a cell is partly crystallised if its cations' strongest Bragg peak is over half a perfect crystal's. Glassy ones have 0.15 to 0.4 of it, and some lie between.", "The hybrid's gaps of these glasses can miss those of real films by about 2 eV either way. Silica's is 9.9 eV against a measured 8.9 (Afanas'ev and Stesmans, 2000), and MgO's barriers on GaN are 2.3 eV for holes and 0.1 for electrons, against a measured 1.2 and 2.8 (Supardan and colleagues, 2019)."], "against_photoemission": "This very pair wasn't compared. In the check's Ta₂O₅ on GaN, the insulator's conduction edge over the channel's valence edge is 0.78 eV above one group's measured value, and the barrier for holes is 0.44 eV above one group's measured value. Nitrogen moves the valence edge, and this design may miss by another amount.", "quench_ps": 13.8, "partly_crystallised": false, "strongest_bragg_peak_of_the_cations": 0.241, "barriers_ev": {"electrons": 0.52, "holes": 0.773}, "r2scan_gap_at_one_k_point_ev": 1.079, "largest_force_left_ev_angstrom": 0.112, "structure_from_learned_potential": {"lattice_angstrom": [[9.567, 5.524, 0.0], [-9.567, 5.524, 0.0], [0.0, 0.0, 46.441]], "sites_fractional": [["Ga", 0.9979, 0.5011, 0.6015], ["Ga", 0.1663, 0.8363, 0.6067], ["Ga", 0.9949, 1.0, 0.6032], ["Ga", 0.1586, 0.3328, 0.6042], ["Ga", 0.3292, 0.6646, 0.5998], ["Ga", 0.328, 0.168, 0.6032], ["Ga", 0.4917, 0.494, 0.6056], ["Ga", 0.6589, 0.8317, 0.6018], ["Ga", 0.5005, 0.002, 0.602], ["Ga", 0.6602, 0.3323, 0.604], ["Ga", 0.8304, 0.6673, 0.6045], ["Ga", 0.8279, 0.1699, 0.6039], ["N", 0.1639, 0.6709, 0.5891], ["N", 0.3312, 0.0015, 0.5909], ["N", 0.1596, 0.1658, 0.5899], ["N", 0.3291, 0.4958, 0.5897], ["N", 0.4959, 0.8334, 0.5888], ["N", 0.4954, 0.3329, 0.5898], ["N", 0.66, 0.6631, 0.5906], ["N", 0.8269, 0.0012, 0.5905], ["N", 0.665, 0.1711, 0.5888], ["N", 0.8286, 0.5003, 0.5907], ["N", 0.9984, 0.8331, 0.591], ["N", 0.9952, 0.3327, 0.5892], ["Ga", 0.166, 0.6679, 0.5477], ["Ga", 0.3324, 0.9998, 0.5485], ["Ga", 0.1658, 0.1667, 0.5481], ["Ga", 0.3332, 0.4984, 0.5479], ["Ga", 0.5, 0.8338, 0.5471], ["Ga", 0.4996, 0.3335, 0.5481], ["Ga", 0.6655, 0.6653, 0.5484], ["Ga", 0.8329, 0.0008, 0.5482], ["Ga", 0.6672, 0.1679, 0.5476], ["Ga", 0.8323, 0.4999, 0.5483], ["Ga", 0.0004, 0.833, 0.5487], ["Ga", 0.9997, 0.3329, 0.5478], ["N", 0.0, 0.5, 0.5344], ["N", 0.1667, 0.8333, 0.5344], ["N", 0.0, 0.0, 0.5344], ["N", 0.1667, 0.3333, 0.5344], ["N", 0.3333, 0.6667, 0.5344], ["N", 0.3333, 0.1667, 0.5344], ["N", 0.5, 0.5, 0.5344], ["N", 0.6667, 0.8333, 0.5344], ["N", 0.5, 0.0, 0.5344], ["N", 0.6667, 0.3333, 0.5344], ["N", 0.8333, 0.6667, 0.5344], ["N", 0.8333, 0.1667, 0.5344], ["Ga", 0.0, 0.5, 0.4923], ["Ga", 0.1667, 0.8333, 0.4923], ["Ga", 0.0, 0.0, 0.4923], ["Ga", 0.1667, 0.3333, 0.4923], ["Ga", 0.3333, 0.6667, 0.4923], ["Ga", 0.3333, 0.1667, 0.4923], ["Ga", 0.5, 0.5, 0.4923], ["Ga", 0.6667, 0.8333, 0.4923], ["Ga", 0.5, 0.0, 0.4923], ["Ga", 0.6667, 0.3333, 0.4923], ["Ga", 0.8333, 0.6667, 0.4923], ["Ga", 0.8333, 0.1667, 0.4923], ["N", 0.1667, 0.6667, 0.4785], ["N", 0.3333, 1.0, 0.4785], ["N", 0.1667, 0.1667, 0.4785], ["N", 0.3333, 0.5, 0.4785], ["N", 0.5, 0.8333, 0.4785], ["N", 0.5, 0.3333, 0.4785], ["N", 0.6667, 0.6667, 0.4785], ["N", 0.8333, 1.0, 0.4785], ["N", 0.6667, 0.1667, 0.4785], ["N", 0.8333, 0.5, 0.4785], ["N", 0.0, 0.8333, 0.4785], ["N", 1.0, 0.3333, 0.4785], ["Ga", 0.1667, 0.6667, 0.4364], ["Ga", 0.3333, 1.0, 0.4364], ["Ga", 0.1667, 0.1667, 0.4364], ["Ga", 0.3333, 0.5, 0.4364], ["Ga", 0.5, 0.8333, 0.4364], ["Ga", 0.5, 0.3333, 0.4364], ["Ga", 0.6667, 0.6667, 0.4364], ["Ga", 0.8333, 1.0, 0.4364], ["Ga", 0.6667, 0.1667, 0.4364], ["Ga", 0.8333, 0.5, 0.4364], ["Ga", 0.0, 0.8333, 0.4364], ["Ga", 1.0, 0.3333, 0.4364], ["N", 0.0, 0.5, 0.4226], ["N", 0.1667, 0.8333, 0.4226], ["N", 0.0, 0.0, 0.4226], ["N", 0.1667, 0.3333, 0.4226], ["N", 0.3333, 0.6667, 0.4226], ["N", 0.3333, 0.1667, 0.4226], ["N", 0.5, 0.5, 0.4226], ["N", 0.6667, 0.8333, 0.4226], ["N", 0.5, 0.0, 0.4226], ["N", 0.6667, 0.3333, 0.4226], ["N", 0.8333, 0.6667, 0.4226], ["N", 0.8333, 0.1667, 0.4226], ["Ga", 0.0, 0.5, 0.3805], ["Ga", 0.1667, 0.8333, 0.3805], ["Ga", 0.0, 0.0, 0.3805], ["Ga", 0.1667, 0.3333, 0.3805], ["Ga", 0.3333, 0.6667, 0.3805], ["Ga", 0.3333, 0.1667, 0.3805], ["Ga", 0.5, 0.5, 0.3805], ["Ga", 0.6667, 0.8333, 0.3805], ["Ga", 0.5, 0.0, 0.3805], ["Ga", 0.6667, 0.3333, 0.3805], ["Ga", 0.8333, 0.6667, 0.3805], ["Ga", 0.8333, 0.1667, 0.3805], ["N", 0.1667, 0.6667, 0.3667], ["N", 0.3333, 1.0, 0.3667], ["N", 0.1667, 0.1667, 0.3667], ["N", 0.3333, 0.5, 0.3667], ["N", 0.5, 0.8333, 0.3667], ["N", 0.5, 0.3333, 0.3667], ["N", 0.6667, 0.6667, 0.3667], ["N", 0.8333, 1.0, 0.3667], ["N", 0.6667, 0.1667, 0.3667], ["N", 0.8333, 0.5, 0.3667], ["N", 0.0, 0.8333, 0.3667], ["N", 1.0, 0.3333, 0.3667], ["H", 0.3333, 1.0, 0.3447], ["H", 0.1667, 0.1667, 0.3447], ["H", 0.3333, 0.5, 0.3447], ["H", 0.5, 0.8333, 0.3447], ["H", 0.6667, 0.6667, 0.3447], ["H", 0.6667, 0.1667, 0.3447], ["H", 0.8333, 0.5, 0.3447], ["H", 0.0, 0.8333, 0.3447], ["H", 1.0, 0.3333, 0.3447], ["Ga", 0.0005, 0.5012, 1.0], ["Ga", 0.1721, 0.8373, 0.9971], ["Ga", 0.004, 0.0, 0.0], ["Ga", 0.1716, 0.3323, 0.0001], ["Ga", 0.3336, 0.664, 0.9992], ["Ga", 0.339, 0.1681, 0.9997], ["Ga", 0.5063, 0.4996, 0.0028], ["Ga", 0.6715, 0.8311, 0.9996], ["Ga", 0.5052, 0.9981, 0.9995], ["Ga", 0.6709, 0.3318, 0.9992], ["Ga", 0.8344, 0.6663, 0.9975], ["Ga", 0.836, 0.1687, 0.9999], ["N", 0.1696, 0.6695, 0.0122], ["N", 0.3383, 0.9996, 0.013], ["N", 0.1698, 0.1658, 0.0137], ["N", 0.3363, 0.5006, 0.0143], ["N", 0.5011, 0.8275, 0.0133], ["N", 0.5036, 0.3314, 0.0141], ["N", 0.6721, 0.6673, 0.0144], ["N", 0.8388, 0.0023, 0.0139], ["N", 0.6691, 0.1655, 0.0143], ["N", 0.8371, 0.5029, 0.0141], ["N", 0.0037, 0.8324, 0.0126], ["N", 0.0046, 0.3357, 0.0127], ["Ga", 0.1673, 0.6678, 0.055], ["Ga", 0.3339, 0.9995, 0.0551], ["Ga", 0.167, 0.1663, 0.0557], ["Ga", 0.3336, 0.5006, 0.056], ["Ga", 0.5002, 0.8323, 0.0554], ["Ga", 0.5006, 0.3323, 0.0559], ["Ga", 0.6685, 0.6675, 0.056], ["Ga", 0.8343, 0.0005, 0.0557], ["Ga", 0.6668, 0.1667, 0.0557], ["Ga", 0.8336, 0.5008, 0.0555], ["Ga", 0.0004, 0.8325, 0.0549], ["Ga", 0.0004, 0.3336, 0.0554], ["N", 0.0, 0.5, 0.0697], ["N", 0.1667, 0.8333, 0.0697], ["N", 0.0, 0.0, 0.0697], ["N", 0.1667, 0.3333, 0.0697], ["N", 0.3333, 0.6667, 0.0697], ["N", 0.3333, 0.1667, 0.0697], ["N", 0.5, 0.5, 0.0697], ["N", 0.6667, 0.8333, 0.0697], ["N", 0.5, 0.0, 0.0697], ["N", 0.6667, 0.3333, 0.0697], ["N", 0.8333, 0.6667, 0.0697], ["N", 0.8333, 0.1667, 0.0697], ["Ga", 0.0, 0.5, 0.1118], ["Ga", 0.1667, 0.8333, 0.1118], ["Ga", 0.0, 0.0, 0.1118], ["Ga", 0.1667, 0.3333, 0.1118], ["Ga", 0.3333, 0.6667, 0.1118], ["Ga", 0.3333, 0.1667, 0.1118], ["Ga", 0.5, 0.5, 0.1118], ["Ga", 0.6667, 0.8333, 0.1118], ["Ga", 0.5, 0.0, 0.1118], ["Ga", 0.6667, 0.3333, 0.1118], ["Ga", 0.8333, 0.6667, 0.1118], ["Ga", 0.8333, 0.1667, 0.1118], ["N", 0.1667, 0.6667, 0.1256], ["N", 0.3333, 1.0, 0.1256], ["N", 0.1667, 0.1667, 0.1256], ["N", 0.3333, 0.5, 0.1256], ["N", 0.5, 0.8333, 0.1256], ["N", 0.5, 0.3333, 0.1256], ["N", 0.6667, 0.6667, 0.1256], ["N", 0.8333, 1.0, 0.1256], ["N", 0.6667, 0.1667, 0.1256], ["N", 0.8333, 0.5, 0.1256], ["N", 0.0, 0.8333, 0.1256], ["N", 1.0, 0.3333, 0.1256], ["Ga", 0.1667, 0.6667, 0.1678], ["Ga", 0.3333, 1.0, 0.1678], ["Ga", 0.1667, 0.1667, 0.1678], ["Ga", 0.3333, 0.5, 0.1678], ["Ga", 0.5, 0.8333, 0.1678], ["Ga", 0.5, 0.3333, 0.1678], ["Ga", 0.6667, 0.6667, 0.1678], ["Ga", 0.8333, 1.0, 0.1678], ["Ga", 0.6667, 0.1667, 0.1678], ["Ga", 0.8333, 0.5, 0.1678], ["Ga", 0.0, 0.8333, 0.1678], ["Ga", 1.0, 0.3333, 0.1678], ["N", 0.0, 0.5, 0.1816], ["N", 0.1667, 0.8333, 0.1816], ["N", 0.0, 0.0, 0.1816], ["N", 0.1667, 0.3333, 0.1816], ["N", 0.3333, 0.6667, 0.1816], ["N", 0.3333, 0.1667, 0.1816], ["N", 0.5, 0.5, 0.1816], ["N", 0.6667, 0.8333, 0.1816], ["N", 0.5, 0.0, 0.1816], ["N", 0.6667, 0.3333, 0.1816], ["N", 0.8333, 0.6667, 0.1816], ["N", 0.8333, 0.1667, 0.1816], ["Ga", 0.0, 0.5, 0.2237], ["Ga", 0.1667, 0.8333, 0.2237], ["Ga", 0.0, 0.0, 0.2237], ["Ga", 0.1667, 0.3333, 0.2237], ["Ga", 0.3333, 0.6667, 0.2237], ["Ga", 0.3333, 0.1667, 0.2237], ["Ga", 0.5, 0.5, 0.2237], ["Ga", 0.6667, 0.8333, 0.2237], ["Ga", 0.5, 0.0, 0.2237], ["Ga", 0.6667, 0.3333, 0.2237], ["Ga", 0.8333, 0.6667, 0.2237], ["Ga", 0.8333, 0.1667, 0.2237], ["N", 0.1667, 0.6667, 0.2375], ["N", 0.3333, 1.0, 0.2375], ["N", 0.1667, 0.1667, 0.2375], ["N", 0.3333, 0.5, 0.2375], ["N", 0.5, 0.8333, 0.2375], ["N", 0.5, 0.3333, 0.2375], ["N", 0.6667, 0.6667, 0.2375], ["N", 0.8333, 1.0, 0.2375], ["N", 0.6667, 0.1667, 0.2375], ["N", 0.8333, 0.5, 0.2375], ["N", 0.0, 0.8333, 0.2375], ["N", 1.0, 0.3333, 0.2375], ["H", 0.3333, 1.0, 0.2594], ["H", 0.1667, 0.1667, 0.2594], ["H", 0.3333, 0.5, 0.2594], ["H", 0.5, 0.8333, 0.2594], ["H", 0.6667, 0.6667, 0.2594], ["H", 0.6667, 0.1667, 0.2594], ["H", 0.8333, 0.5, 0.2594], ["H", 0.0, 0.8333, 0.2594], ["H", 1.0, 0.3333, 0.2594], ["O", 0.7626, 0.049, 0.8283], ["O", 0.3383, 0.033, 0.8976], ["Ta", 0.1409, 0.8136, 0.8209], ["Ta", 0.2348, 0.5525, 0.7175], ["O", 0.4895, 0.8861, 0.797], ["Ta", 0.3203, 0.0859, 0.8575], ["O", 0.2095, 0.3465, 0.9612], ["N", 0.2851, 0.0289, 0.8149], ["N", 0.3305, 0.7041, 0.7474], ["O", 0.492, 0.2659, 0.8545], ["N", 0.0227, 0.2356, 0.6985], ["Ta", 0.0007, 0.2279, 0.7384], ["O", 0.0044, 0.5191, 0.9587], ["O", 0.0814, 0.8356, 0.7821], ["O", 0.8033, 0.9099, 0.6987], ["O", 0.8242, 0.984, 0.9137], ["N", 0.1385, 0.3203, 0.6451], ["N", 0.0837, 0.5188, 0.6915], ["O", 0.3919, 0.4027, 0.9065], ["Ta", 0.4784, 0.733, 0.7721], ["O", 0.5543, 0.0261, 0.6398], ["N", 0.831, 0.6709, 0.956], ["O", 0.1465, 0.6577, 0.8064], ["O", 0.262, 0.8723, 0.8557], ["O", 0.1617, 0.1586, 0.9139], ["Mg", 0.3677, 0.8986, 0.7201], ["O", 0.3643, 0.2249, 0.7597], ["Ta", 0.1884, 0.6744, 0.661], ["Ta", 0.4475, 0.5194, 0.8275], ["Ta", 0.1904, 0.014, 0.9359], ["O", 0.2826, 0.7553, 0.9098], ["O", 0.2992, 0.41, 0.8514], ["O", 0.5082, 0.6564, 0.9165], ["Mg", 0.9525, 0.7246, 0.8845], ["Ta", 0.412, 0.1166, 0.783], ["O", 0.3049, 0.1751, 0.6424], ["O", 0.5854, 0.5796, 0.8578], ["O", 0.8272, 0.2026, 0.6436], ["Ta", 0.1581, 0.509, 0.7862], ["Ta", 0.3592, 0.4891, 0.9411], ["O", 0.3338, 0.7436, 0.6915], ["O", 0.5991, 0.2131, 0.7987], ["O", 0.5364, 0.9793, 0.9617], ["Ta", 0.8171, 0.4073, 0.7304], ["O", 0.594, 0.7351, 0.8134], ["Ta", 0.5941, 0.5701, 0.8974], ["Mg", 0.4674, 0.6488, 0.6661], ["O", 0.7793, 0.7301, 0.899], ["N", 0.4727, 0.4679, 0.6479], ["Ta", 0.0302, 0.7597, 0.7454], ["O", 0.6319, 0.6565, 0.6894], ["Ta", 0.1415, 0.5885, 0.9282], ["Ta", 0.6283, 0.2299, 0.8385], ["Ta", 0.5913, 0.8919, 0.8299], ["O", 0.7946, 0.2813, 0.6915], ["Ta", 0.2877, 0.3171, 0.6663], ["Ta", 0.6313, 0.1727, 0.6664], ["Ta", 0.6616, 0.5015, 0.6655], ["O", 0.7425, 0.4797, 0.6986], ["Ta", 0.4147, 0.8982, 0.8879], ["N", 0.7143, 0.8554, 0.96], ["Mg", 0.2086, 0.101, 0.733], ["O", 0.035, 0.8802, 0.9109], ["O", 0.673, 0.389, 0.7517], ["O", 0.9922, 0.5862, 0.9067], ["O", 0.4706, 0.0772, 0.69], ["N", 0.7024, 0.3543, 0.9604], ["O", 0.6498, 0.8669, 0.7502], ["O", 0.0227, 0.9869, 0.959], ["N", 0.9877, 0.5695, 0.744], ["O", 0.4705, 0.7962, 0.8616], ["O", 0.9506, 0.9681, 0.6424], ["Mg", 0.9227, 0.2383, 0.8375], ["O", 0.833, 0.1625, 0.96], ["O", 0.0414, 0.3518, 0.8052], ["O", 0.2979, 0.6236, 0.9576], ["O", 0.1721, 0.8944, 0.7192], ["O", 0.3323, 0.4873, 0.6937], ["O", 0.6852, 0.4661, 0.9065], ["O", 0.4, 0.9976, 0.7558], ["O", 0.0435, 0.0941, 0.749], ["O", 0.0191, 0.2468, 0.8717], ["O", 0.3213, 0.1503, 0.9603], ["O", 0.845, 0.2582, 0.7453], ["O", 0.1859, 0.8603, 0.9567], ["O", 0.028, 0.5103, 0.6406], ["Ta", 0.7014, 0.7552, 0.7278], ["Ta", 0.9856, 0.3317, 0.6696], ["N", 0.1537, 0.4139, 0.7482], ["O", 0.1961, 0.1437, 0.8602], ["O", 0.2623, 0.183, 0.6947], ["O", 0.5412, 0.605, 0.7499], ["N", 0.8035, 0.6632, 0.646], ["Ta", 0.1854, 0.2894, 0.8864], ["Mg", 0.2752, 0.0271, 0.6723], ["Mg", 0.5226, 0.4246, 0.7631], ["O", 0.1805, 0.458, 0.9108], ["O", 0.4948, 0.4176, 0.8046], ["O", 0.9871, 0.7574, 0.8426], ["O", 0.328, 0.6582, 0.6396], ["N", 0.8564, 0.7462, 0.738], ["N", 0.1824, 0.8341, 0.6478], ["Ta", 0.8014, 0.8334, 0.6627], ["O", 0.5038, 0.5072, 0.9631], ["O", 0.581, 0.9938, 0.9063], ["O", 0.8113, 0.3312, 0.8452], ["Ta", 0.8146, 0.5048, 0.939], ["Ta", 0.8582, 0.8545, 0.9341], ["Ta", 0.697, 0.0047, 0.9414], ["N", 0.6401, 0.3298, 0.6457], ["N", 0.3443, 0.5635, 0.7969], ["O", 0.533, 0.0447, 0.8511], ["O", 0.6451, 0.8148, 0.6428]]}, "structure_after_r2scan": {"lattice_angstrom": [[9.567, 5.524, 0.0], [-9.567, 5.524, 0.0], [0.0, 0.0, 46.441]], "sites_fractional": [["Ga", 0.9985, 0.502, 0.6017], ["Ga", 0.1666, 0.8381, 0.6074], ["Ga", 0.9937, 0.9998, 0.6038], ["Ga", 0.1578, 0.3326, 0.6044], ["Ga", 0.3294, 0.6652, 0.6004], ["Ga", 0.3268, 0.1692, 0.6038], ["Ga", 0.4899, 0.4937, 0.6062], ["Ga", 0.6584, 0.832, 0.6022], ["Ga", 0.5002, 0.0026, 0.6024], ["Ga", 0.6595, 0.3329, 0.604], ["Ga", 0.8294, 0.6673, 0.6053], ["Ga", 0.8276, 0.1706, 0.6042], ["N", 0.1644, 0.672, 0.5896], ["N", 0.331, 0.0028, 0.5913], ["N", 0.1582, 0.1655, 0.5901], ["N", 0.3284, 0.4964, 0.59], ["N", 0.4957, 0.8341, 0.5891], ["N", 0.4943, 0.3334, 0.59], ["N", 0.6592, 0.6632, 0.591], ["N", 0.8265, 0.0017, 0.5908], ["N", 0.6648, 0.1715, 0.5891], ["N", 0.8289, 0.5011, 0.591], ["N", 0.9977, 0.8332, 0.5916], ["N", 0.9945, 0.3333, 0.5893], ["Ga", 0.1662, 0.6683, 0.5479], ["Ga", 0.3324, 0.0, 0.5488], ["Ga", 0.1655, 0.1666, 0.5482], ["Ga", 0.3332, 0.4985, 0.5481], ["Ga", 0.4999, 0.8339, 0.5473], ["Ga", 0.4993, 0.3336, 0.5483], ["Ga", 0.6653, 0.6652, 0.5487], ["Ga", 0.8328, 0.0009, 0.5483], ["Ga", 0.6671, 0.1679, 0.5477], ["Ga", 0.8323, 0.5002, 0.5485], ["Ga", 0.0002, 0.8329, 0.549], ["Ga", 0.9996, 0.3329, 0.5478], ["N", 0.0, 0.5, 0.5344], ["N", 0.1667, 0.8333, 0.5344], ["N", 0.0, 0.0, 0.5344], ["N", 0.1667, 0.3333, 0.5344], ["N", 0.3333, 0.6667, 0.5344], ["N", 0.3333, 0.1667, 0.5344], ["N", 0.5, 0.5, 0.5344], ["N", 0.6667, 0.8333, 0.5344], ["N", 0.5, 0.0, 0.5344], ["N", 0.6667, 0.3333, 0.5344], ["N", 0.8333, 0.6667, 0.5344], ["N", 0.8333, 0.1667, 0.5344], ["Ga", 0.0, 0.5, 0.4923], ["Ga", 0.1667, 0.8333, 0.4923], ["Ga", 0.0, 0.0, 0.4923], ["Ga", 0.1667, 0.3333, 0.4923], ["Ga", 0.3333, 0.6667, 0.4923], ["Ga", 0.3333, 0.1667, 0.4923], ["Ga", 0.5, 0.5, 0.4923], ["Ga", 0.6667, 0.8333, 0.4923], ["Ga", 0.5, 0.0, 0.4923], ["Ga", 0.6667, 0.3333, 0.4923], ["Ga", 0.8333, 0.6667, 0.4923], ["Ga", 0.8333, 0.1667, 0.4923], ["N", 0.1667, 0.6667, 0.4785], ["N", 0.3333, 1.0, 0.4785], ["N", 0.1667, 0.1667, 0.4785], ["N", 0.3333, 0.5, 0.4785], ["N", 0.5, 0.8333, 0.4785], ["N", 0.5, 0.3333, 0.4785], ["N", 0.6667, 0.6667, 0.4785], ["N", 0.8333, 1.0, 0.4785], ["N", 0.6667, 0.1667, 0.4785], ["N", 0.8333, 0.5, 0.4785], ["N", 0.0, 0.8333, 0.4785], ["N", 1.0, 0.3333, 0.4785], ["Ga", 0.1667, 0.6667, 0.4364], ["Ga", 0.3333, 1.0, 0.4364], ["Ga", 0.1667, 0.1667, 0.4364], ["Ga", 0.3333, 0.5, 0.4364], ["Ga", 0.5, 0.8333, 0.4364], ["Ga", 0.5, 0.3333, 0.4364], ["Ga", 0.6667, 0.6667, 0.4364], ["Ga", 0.8333, 1.0, 0.4364], ["Ga", 0.6667, 0.1667, 0.4364], ["Ga", 0.8333, 0.5, 0.4364], ["Ga", 0.0, 0.8333, 0.4364], ["Ga", 1.0, 0.3333, 0.4364], ["N", 0.0, 0.5, 0.4226], ["N", 0.1667, 0.8333, 0.4226], ["N", 0.0, 0.0, 0.4226], ["N", 0.1667, 0.3333, 0.4226], ["N", 0.3333, 0.6667, 0.4226], ["N", 0.3333, 0.1667, 0.4226], ["N", 0.5, 0.5, 0.4226], ["N", 0.6667, 0.8333, 0.4226], ["N", 0.5, 0.0, 0.4226], ["N", 0.6667, 0.3333, 0.4226], ["N", 0.8333, 0.6667, 0.4226], ["N", 0.8333, 0.1667, 0.4226], ["Ga", 0.0, 0.5, 0.3805], ["Ga", 0.1667, 0.8333, 0.3805], ["Ga", 0.0, 0.0, 0.3805], ["Ga", 0.1667, 0.3333, 0.3805], ["Ga", 0.3333, 0.6667, 0.3805], ["Ga", 0.3333, 0.1667, 0.3805], ["Ga", 0.5, 0.5, 0.3805], ["Ga", 0.6667, 0.8333, 0.3805], ["Ga", 0.5, 0.0, 0.3805], ["Ga", 0.6667, 0.3333, 0.3805], ["Ga", 0.8333, 0.6667, 0.3805], ["Ga", 0.8333, 0.1667, 0.3805], ["N", 0.1667, 0.6667, 0.3667], ["N", 0.3333, 1.0, 0.3667], ["N", 0.1667, 0.1667, 0.3667], ["N", 0.3333, 0.5, 0.3667], ["N", 0.5, 0.8333, 0.3667], ["N", 0.5, 0.3333, 0.3667], ["N", 0.6667, 0.6667, 0.3667], ["N", 0.8333, 1.0, 0.3667], ["N", 0.6667, 0.1667, 0.3667], ["N", 0.8333, 0.5, 0.3667], ["N", 0.0, 0.8333, 0.3667], ["N", 1.0, 0.3333, 0.3667], ["H", 0.3333, 1.0, 0.3447], ["H", 0.1667, 0.1667, 0.3447], ["H", 0.3333, 0.5, 0.3447], ["H", 0.5, 0.8333, 0.3447], ["H", 0.6667, 0.6667, 0.3447], ["H", 0.6667, 0.1667, 0.3447], ["H", 0.8333, 0.5, 0.3447], ["H", 0.0, 0.8333, 0.3447], ["H", 1.0, 0.3333, 0.3447], ["Ga", 0.001, 0.5003, 0.0004], ["Ga", 0.1729, 0.8363, 0.9983], ["Ga", 0.0053, 0.9987, 0.0], ["Ga", 0.1727, 0.3312, 0.0007], ["Ga", 0.3334, 0.6622, 0.9995], ["Ga", 0.3393, 0.1663, 0.0001], ["Ga", 0.5064, 0.4995, 0.0035], ["Ga", 0.6732, 0.8305, 0.0003], ["Ga", 0.5073, 0.9975, 0.9999], ["Ga", 0.6718, 0.3314, 0.9998], ["Ga", 0.8355, 0.6655, 0.9985], ["Ga", 0.8371, 0.1674, 0.0004], ["N", 0.1702, 0.6681, 0.0126], ["N", 0.3402, 0.9989, 0.0133], ["N", 0.1707, 0.1643, 0.0139], ["N", 0.3365, 0.5, 0.0148], ["N", 0.5017, 0.826, 0.0133], ["N", 0.5039, 0.3306, 0.0142], ["N", 0.673, 0.6664, 0.015], ["N", 0.8409, 0.0019, 0.0142], ["N", 0.6707, 0.1648, 0.0145], ["N", 0.8383, 0.5021, 0.0145], ["N", 0.0049, 0.832, 0.0132], ["N", 0.0058, 0.3351, 0.0129], ["Ga", 0.1672, 0.6675, 0.0553], ["Ga", 0.3343, 0.9996, 0.0553], ["Ga", 0.1669, 0.166, 0.0558], ["Ga", 0.3335, 0.5006, 0.0563], ["Ga", 0.5001, 0.8321, 0.0554], ["Ga", 0.5006, 0.3322, 0.056], ["Ga", 0.6685, 0.6675, 0.0563], ["Ga", 0.8347, 0.0005, 0.0558], ["Ga", 0.667, 0.1665, 0.0559], ["Ga", 0.8338, 0.5009, 0.0558], ["Ga", 0.0004, 0.8326, 0.0552], ["Ga", 0.0005, 0.3336, 0.0555], ["N", 0.0, 0.5, 0.0697], ["N", 0.1667, 0.8333, 0.0697], ["N", 0.0, 0.0, 0.0697], ["N", 0.1667, 0.3333, 0.0697], ["N", 0.3333, 0.6667, 0.0697], ["N", 0.3333, 0.1667, 0.0697], ["N", 0.5, 0.5, 0.0697], ["N", 0.6667, 0.8333, 0.0697], ["N", 0.5, 0.0, 0.0697], ["N", 0.6667, 0.3333, 0.0697], ["N", 0.8333, 0.6667, 0.0697], ["N", 0.8333, 0.1667, 0.0697], ["Ga", 0.0, 0.5, 0.1118], ["Ga", 0.1667, 0.8333, 0.1118], ["Ga", 0.0, 0.0, 0.1118], ["Ga", 0.1667, 0.3333, 0.1118], ["Ga", 0.3333, 0.6667, 0.1118], ["Ga", 0.3333, 0.1667, 0.1118], ["Ga", 0.5, 0.5, 0.1118], ["Ga", 0.6667, 0.8333, 0.1118], ["Ga", 0.5, 0.0, 0.1118], ["Ga", 0.6667, 0.3333, 0.1118], ["Ga", 0.8333, 0.6667, 0.1118], ["Ga", 0.8333, 0.1667, 0.1118], ["N", 0.1667, 0.6667, 0.1256], ["N", 0.3333, 1.0, 0.1256], ["N", 0.1667, 0.1667, 0.1256], ["N", 0.3333, 0.5, 0.1256], ["N", 0.5, 0.8333, 0.1256], ["N", 0.5, 0.3333, 0.1256], ["N", 0.6667, 0.6667, 0.1256], ["N", 0.8333, 1.0, 0.1256], ["N", 0.6667, 0.1667, 0.1256], ["N", 0.8333, 0.5, 0.1256], ["N", 0.0, 0.8333, 0.1256], ["N", 1.0, 0.3333, 0.1256], ["Ga", 0.1667, 0.6667, 0.1678], ["Ga", 0.3333, 1.0, 0.1678], ["Ga", 0.1667, 0.1667, 0.1678], ["Ga", 0.3333, 0.5, 0.1678], ["Ga", 0.5, 0.8333, 0.1678], ["Ga", 0.5, 0.3333, 0.1678], ["Ga", 0.6667, 0.6667, 0.1678], ["Ga", 0.8333, 1.0, 0.1678], ["Ga", 0.6667, 0.1667, 0.1678], ["Ga", 0.8333, 0.5, 0.1678], ["Ga", 0.0, 0.8333, 0.1678], ["Ga", 1.0, 0.3333, 0.1678], ["N", 0.0, 0.5, 0.1816], ["N", 0.1667, 0.8333, 0.1816], ["N", 0.0, 0.0, 0.1816], ["N", 0.1667, 0.3333, 0.1816], ["N", 0.3333, 0.6667, 0.1816], ["N", 0.3333, 0.1667, 0.1816], ["N", 0.5, 0.5, 0.1816], ["N", 0.6667, 0.8333, 0.1816], ["N", 0.5, 0.0, 0.1816], ["N", 0.6667, 0.3333, 0.1816], ["N", 0.8333, 0.6667, 0.1816], ["N", 0.8333, 0.1667, 0.1816], ["Ga", 0.0, 0.5, 0.2237], ["Ga", 0.1667, 0.8333, 0.2237], ["Ga", 0.0, 0.0, 0.2237], ["Ga", 0.1667, 0.3333, 0.2237], ["Ga", 0.3333, 0.6667, 0.2237], ["Ga", 0.3333, 0.1667, 0.2237], ["Ga", 0.5, 0.5, 0.2237], ["Ga", 0.6667, 0.8333, 0.2237], ["Ga", 0.5, 0.0, 0.2237], ["Ga", 0.6667, 0.3333, 0.2237], ["Ga", 0.8333, 0.6667, 0.2237], ["Ga", 0.8333, 0.1667, 0.2237], ["N", 0.1667, 0.6667, 0.2375], ["N", 0.3333, 1.0, 0.2375], ["N", 0.1667, 0.1667, 0.2375], ["N", 0.3333, 0.5, 0.2375], ["N", 0.5, 0.8333, 0.2375], ["N", 0.5, 0.3333, 0.2375], ["N", 0.6667, 0.6667, 0.2375], ["N", 0.8333, 1.0, 0.2375], ["N", 0.6667, 0.1667, 0.2375], ["N", 0.8333, 0.5, 0.2375], ["N", 0.0, 0.8333, 0.2375], ["N", 1.0, 0.3333, 0.2375], ["H", 0.3333, 1.0, 0.2594], ["H", 0.1667, 0.1667, 0.2594], ["H", 0.3333, 0.5, 0.2594], ["H", 0.5, 0.8333, 0.2594], ["H", 0.6667, 0.6667, 0.2594], ["H", 0.6667, 0.1667, 0.2594], ["H", 0.8333, 0.5, 0.2594], ["H", 0.0, 0.8333, 0.2594], ["H", 1.0, 0.3333, 0.2594], ["O", 0.7374, 0.0731, 0.8316], ["O", 0.3408, 0.0223, 0.8986], ["Ta", 0.1395, 0.8112, 0.8212], ["Ta", 0.2254, 0.5448, 0.7178], ["O", 0.4699, 0.875, 0.7991], ["Ta", 0.3406, 0.081, 0.8567], ["O", 0.2155, 0.3451, 0.9622], ["N", 0.2926, 0.026, 0.8145], ["N", 0.314, 0.6963, 0.7486], ["O", 0.5165, 0.2507, 0.8537], ["N", 0.049, 0.2686, 0.6988], ["Ta", 0.9941, 0.2328, 0.7378], ["O", 0.0036, 0.5153, 0.9593], ["O", 0.0758, 0.8271, 0.7822], ["O", 0.8022, 0.9144, 0.6989], ["O", 0.8285, 0.9794, 0.9144], ["N", 0.1352, 0.3236, 0.6451], ["N", 0.0811, 0.53, 0.6923], ["O", 0.394, 0.4008, 0.9069], ["Ta", 0.4684, 0.7333, 0.7721], ["O", 0.5491, 0.0263, 0.6404], ["N", 0.8338, 0.6679, 0.9573], ["O", 0.1363, 0.6467, 0.8085], ["O", 0.2536, 0.8606, 0.8564], ["O", 0.167, 0.1529, 0.9151], ["Mg", 0.354, 0.8929, 0.7222], ["O", 0.3509, 0.2225, 0.7607], ["Ta", 0.1924, 0.6813, 0.6616], ["Ta", 0.452, 0.5169, 0.8279], ["Ta", 0.2006, 0.0071, 0.9357], ["O", 0.2772, 0.7453, 0.9109], ["O", 0.3063, 0.4113, 0.8519], ["O", 0.5137, 0.6553, 0.917], ["Mg", 0.9573, 0.7233, 0.8843], ["Ta", 0.4203, 0.1281, 0.7832], ["O", 0.3006, 0.1788, 0.6429], ["O", 0.5932, 0.5808, 0.857], ["O", 0.8259, 0.2054, 0.6439], ["Ta", 0.1584, 0.5054, 0.7891], ["Ta", 0.3604, 0.4877, 0.9413], ["O", 0.3316, 0.744, 0.693], ["O", 0.608, 0.208, 0.7988], ["O", 0.5439, 0.9802, 0.9623], ["Ta", 0.792, 0.3942, 0.7314], ["O", 0.5994, 0.7441, 0.8136], ["Ta", 0.5957, 0.567, 0.897], ["Mg", 0.4651, 0.6474, 0.6667], ["O", 0.7837, 0.7231, 0.8999], ["N", 0.4673, 0.4676, 0.6488], ["Ta", 0.0134, 0.7545, 0.7461], ["O", 0.6322, 0.6594, 0.6901], ["Ta", 0.1364, 0.5767, 0.9282], ["Ta", 0.6522, 0.2078, 0.8375], ["Ta", 0.5771, 0.8854, 0.831], ["O", 0.7977, 0.2843, 0.6916], ["Ta", 0.2778, 0.3153, 0.6674], ["Ta", 0.6319, 0.1757, 0.6661], ["Ta", 0.6529, 0.4995, 0.6656], ["O", 0.7134, 0.4635, 0.7001], ["Ta", 0.4117, 0.8857, 0.8886], ["N", 0.72, 0.8532, 0.9609], ["Mg", 0.1997, 0.0974, 0.734], ["O", 0.0391, 0.8742, 0.912], ["O", 0.6459, 0.3681, 0.7534], ["O", 0.9886, 0.5783, 0.9069], ["O", 0.4747, 0.088, 0.6905], ["N", 0.7066, 0.3537, 0.9612], ["O", 0.6354, 0.871, 0.7499], ["O", 0.0278, 0.9811, 0.9594], ["N", 0.9533, 0.5596, 0.7448], ["O", 0.4594, 0.7757, 0.861], ["O", 0.9483, 0.9674, 0.643], ["Mg", 0.9336, 0.2445, 0.8408], ["O", 0.8372, 0.1589, 0.9605], ["O", 0.0502, 0.3474, 0.8084], ["O", 0.2943, 0.6175, 0.9581], ["O", 0.1625, 0.8908, 0.721], ["O", 0.3336, 0.4883, 0.6947], ["O", 0.6759, 0.458, 0.908], ["O", 0.4053, 0.0053, 0.7565], ["O", 0.0344, 0.0988, 0.7488], ["O", 0.023, 0.2314, 0.8735], ["O", 0.324, 0.1444, 0.9608], ["O", 0.8329, 0.2511, 0.7458], ["O", 0.1906, 0.8568, 0.958], ["O", 0.0305, 0.5133, 0.6412], ["Ta", 0.6942, 0.7625, 0.7283], ["Ta", 0.9856, 0.3428, 0.6692], ["N", 0.1407, 0.4155, 0.7503], ["O", 0.225, 0.1503, 0.8619], ["O", 0.2566, 0.181, 0.6957], ["O", 0.5337, 0.6088, 0.7504], ["N", 0.8002, 0.6618, 0.6469], ["Ta", 0.1941, 0.2798, 0.8869], ["Mg", 0.2799, 0.0351, 0.6723], ["Mg", 0.5064, 0.4235, 0.763], ["O", 0.18, 0.449, 0.9113], ["O", 0.4889, 0.4067, 0.8049], ["O", 0.986, 0.7618, 0.8424], ["O", 0.3293, 0.661, 0.6403], ["N", 0.845, 0.756, 0.742], ["N", 0.1847, 0.8398, 0.6489], ["Ta", 0.7974, 0.8329, 0.6631], ["O", 0.5043, 0.5113, 0.9641], ["O", 0.5777, 0.9732, 0.9069], ["O", 0.8246, 0.3394, 0.8474], ["Ta", 0.8128, 0.502, 0.9391], ["Ta", 0.8643, 0.8502, 0.9346], ["Ta", 0.7024, 0.0005, 0.942], ["N", 0.6398, 0.3324, 0.6456], ["N", 0.3474, 0.5658, 0.798], ["O", 0.5125, 0.0236, 0.8537], ["O", 0.642, 0.8147, 0.6432]]}, "definitions": "The barrier for holes is the channel's valence edge less the insulator's, and that for electrons is the insulator's conduction edge less the channel's. By our own rule, the glass's valence edge passes over one filled level for every 20 anions, which in oxides usually puts it 0.2 to 0.7 eV under the highest, and with nitrogen can put it further. Its conduction edge passes over up to as many empty levels that are spread over fewer than ten atoms.", "run_times": ["r²SCAN and HSE06 on the channel's crystal (4 atoms): 11 s on 16 vCPUs (Intel Xeon).", "melt, quench and vibrations of the glass with PET-MAD, 6 runs (105 atoms): 1,422 to 2,024 s each on 4 vCPUs (AMD EPYC).", "r²SCAN relaxation of the glass in the DFT code, 6 runs (105 atoms): 217 to 990 s each on 16 vCPUs (Intel Xeon).", "levels of the glass in the DFT code, once with HSE06 and twice with dielectric-dependent PBE0, 6 runs (105 atoms): 327 to 1,261 s each on 16 vCPUs (Intel Xeon).", "melt and quench of the insulator on the channel with PET-MAD, 10 runs (281 atoms): 540 to 1,543 s each on 16 vCPUs (AMD EPYC, Intel Xeon).", "r²SCAN relaxation of the stack in the DFT code, 10 runs (371 atoms): 435 to 1,227 s each on 16 vCPUs (Intel Xeon)."]}